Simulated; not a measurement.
{"formula": "Ca2SnS", "space_group": "R-3m", "property": "electric field gradients and quadrupole couplings", "method": {"name": "r²SCAN+rVV10", "program": "dft", "known_error": "In our tests on 74 crystals, 83 quadrupole couplings of various elements lay typically 10% from the measured ones, and within 25% four times in five, though small ones can be far off."}, "notes": ["The gradients are for atoms at rest. Vzz is the tensor's principal value of largest size. A coupling is the size of eQVzz/h, for the isotope's tabulated quadrupole moment Q (Stone, IAEA, INDC(NDS)-0833, 2021).", "Spin–orbit coupling is left out, which can move the gradients at and beside Sn. In our tests it moved some heavy elements' by next to nothing, and Bi's in Bi₂Se₃ by over half."], "caution": "Some of these results are doubtful; see the notes after them.", "structure": {"cell": {"a": 3.904, "c": 24.32}, "sites": [["Ca", "6c", 0, 0, 0.235], ["Sn", "3a", 0, 0, 0], ["S", "3b", 0, 0, 0.5]], "relaxed_in": "r²SCAN+rVV10", "starting_structure": "a calculated one from the Alexandria database"}, "values": {"sites": {"Ca": {"Vzz_1e21_V_per_m2": -0.92, "asymmetry": 0.0, "isotope": "43Ca", "quadrupole_coupling_size_MHz": 0.903, "highest_NQR_line_MHz": 0.193}, "Sn": {"Vzz_1e21_V_per_m2": -41.9, "asymmetry": 0.0}, "S": {"Vzz_1e21_V_per_m2": 0.97, "asymmetry": 0.0, "Vzz_axis": "along c", "isotope": "33S", "quadrupole_coupling_size_MHz": 1.62, "highest_NQR_line_MHz": 0.812}}}, "ground_state": {"method": "r²SCAN+rVV10", "program": "dft", "energy_above_hull_meV_per_atom": 127, "magnetic_order": "none"}, "notes_on_the_results": {"notes": ["By Löwdin's projections, S's p orbital along the axis of Vzz holds 1.64 electrons, and the two across it 1.65 each on average. These counts move charge from anions to cations, so they compare only between sites with like neighbours, and to about 0.03 electron. In our tests an imbalance of under 0.2 electron followed the gradient poorly.", "At Ca and Sn, a coarser mesh of k-points may change the gradient by up to a quarter, or by 0.04 × 10²¹ V/m² where it is small."]}, "run_times": {"this_property": ["r²SCAN+rVV10 single point with electric field gradients, 2 runs (4 atoms): 8 s (4,624 k-points) and 15 s (10,800 k-points) on 16 vCPUs (AMD EPYC).", "r²SCAN+rVV10 single point (4 atoms, 2,646 k-points): 9 s on 16 vCPUs (AMD EPYC).", "Together these used 8.5 vCPU-minutes."]}}